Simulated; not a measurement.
{"formula": "SrMg30NiO32", "space_group": "P4/mmm", "property": "Bader charges", "method": {"name": "r²SCAN+U (U = 2.4 eV on Ni), with Bader's analysis of the density", "program": "our DFT code", "known_error": "In our tests on over 100 crystals, our DFT code's and VASP's mean charges of an element differed by 0.01 e in the median, and by about 0.3 e at most, in perchlorates, where our DFT code's match a calculation with all the electrons."}, "notes": ["Sites are numbered by element in the order of the structure's list, and are given only where an element's atoms differ by 0.05 e or more.", "A Bader charge is not an oxidation state: in a salt it's usually smaller, and in an alloy it also counts how the atoms share the space.", "Our own script averages the atoms' charges, and gives any maximum of the density on a bond between two like atoms of a non-metal or metalloid to those atoms.", "The remaining notes are on the crystal's structure and ground state.", "In our tests on oxides of divalent Mn or Ni, the gap in r²SCAN with a U was mostly too narrow, by up to 1.8 eV.", "r²SCAN+U can choose the wrong magnetic order, or give one to a crystal that really has none."], "structure": {"cell": {"a": 8.495, "c": 8.488}, "sites": [["Sr", "1a", 0, 0, 0], ["Mg", "1c", 0.5, 0.5, 0], ["Mg", "1d", 0.5, 0.5, 0.5], ["Mg", "2e", 0, 0.5, 0.5], ["Mg", "2f", 0, 0.5, 0], ["Mg", "4j", 0.255, 0.255, 0], ["Mg", "4k", 0.2498, 0.2498, 0.5], ["Mg", "8s", 0.2549, 0, 0.2554], ["Mg", "8t", 0.2505, 0.5, 0.2507], ["Ni", "1b", 0, 0, 0.5], ["O", "2g", 0, 0, 0.2694], ["O", "2h", 0.5, 0.5, 0.251], ["O", "4i", 0, 0.5, 0.2538], ["O", "4l", 0.2704, 0, 0], ["O", "4m", 0.2552, 0, 0.5], ["O", "4n", 0.2538, 0.5, 0], ["O", "4o", 0.2509, 0.5, 0.5], ["O", "8r", 0.2496, 0.2496, 0.25]], "relaxed_in": "r²SCAN+U (U = 2.4 eV on Ni)", "starting_structure": "a calculated one from the Materials Project"}, "values": {"mean_charges_e": {"Sr": 1.46, "Mg": 1.74, "Ni": 1.25, "O": -1.72}, "charges_of_unlike_sites_e": {"O1": -1.59, "O2": -1.74, "O3": -1.74, "O4": -1.69, "O5": -1.68, "O6": -1.74, "O7": -1.74, "O8": -1.74}, "mean_basin_volumes_Å3": {"Sr": 13.1, "Mg": 4.5, "Ni": 8.6, "O": 14.2}}, "ground_state": {"method": "r²SCAN+U", "program": "our DFT code", "energy_above_hull_meV_per_atom": 43, "magnetic_order": "antiferromagnetic"}, "notes_on_the_results": {"notes": ["The remaining notes are on the crystal's structure and ground state.", "The spins lie 8.5 Å or more apart and hardly couple, so they would be paramagnetic at all but the lowest temperatures."]}, "run_times": {"this_property": ["Our DFT code, r²SCAN+U single point with Bader charges (128 atoms, 3×3×3 k-mesh, spin-polarised): 2.5 min on 16 vCPUs (Intel Xeon)."]}}